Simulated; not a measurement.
{"formula": "LaCo5", "space_group": "Imma", "property": "electric field gradients and quadrupole couplings", "method": {"name": "r²SCAN", "program": "dft", "known_error": "In our tests on 74 crystals, none a known magnet or with a U, 83 quadrupole couplings lay typically 10% from the measured ones, but small ones can be far off, and in four salts with nearly degenerate d orbitals Fe's Mössbauer splittings were mostly 1.6 to 3 times too large."}, "notes": ["The gradients are for atoms at rest. Vzz is the tensor's principal value of largest size. A coupling is the size of eQVzz/h, for the isotope's tabulated quadrupole moment Q (Stone, IAEA, INDC(NDS)-0833, 2021). A site's number counts its element's sites in the structure's order.", "The gradients are those of the magnetic state, whose order, uneven filling of the orbitals or slight distortion can give a site a gradient or an asymmetry that the structure's symmetry forbids. Where it makes a site's atoms differ, the largest is given. An NQR line leaves out the hyperfine field of that order, which would split it.", "The remaining notes are on the crystal's structure and ground state.", "r²SCAN puts the magnetic metals Cr, Fe and Co too low in energy beside many of their compounds, so one that has been made can seem unstable, most of all where that element is among its competing phases.", "r²SCAN can give a metal moments that are too large, or that the real one lacks, and can choose the wrong order."], "caution": "Some of these results are doubtful; see the notes after them.", "structure": {"cell": {"a": 7.782, "b": 8.913, "c": 5.07}, "sites": [["La", "4e", 0, 0.25, 0.7221], ["Co", "4c", 0.25, 0.25, 0.25], ["Co", "8f", 0.2561, 0, 0], ["Co", "8h", 0, 0.0885, 0.2051]], "relaxed_in": "r²SCAN", "starting_structure": "a calculated one from the Materials Project"}, "values": {"sites": {"La": {"Vzz_1e21_V_per_m2": 10.8, "asymmetry": 0.13, "isotope": "139La", "quadrupole_coupling_size_MHz": 53.7, "highest_NQR_line_MHz": 11.5}, "Co1": {"Vzz_1e21_V_per_m2": 5.92, "asymmetry": 0.93, "Vzz_axis": "at 75° to its shortest bond (to Co)", "isotope": "59Co", "quadrupole_coupling_size_MHz": 60.1, "highest_NQR_line_MHz": 11.7}, "Co2": {"Vzz_1e21_V_per_m2": 4.62, "asymmetry": 0.57, "Vzz_axis": "at 86° to its shortest bond (to Co)", "isotope": "59Co", "quadrupole_coupling_size_MHz": 46.9, "highest_NQR_line_MHz": 9.7}, "Co3": {"Vzz_1e21_V_per_m2": -3.48, "asymmetry": 0.89, "Vzz_axis": "along a", "isotope": "59Co", "quadrupole_coupling_size_MHz": 35.3, "highest_NQR_line_MHz": 6.93}}}, "ground_state": {"method": "r²SCAN", "program": "dft", "energy_above_hull_meV_per_atom": 65, "magnetic_order": "ferromagnetic"}, "notes_on_the_results": {"notes": ["By Löwdin's projections, Co1's d orbitals hold 7.75 electrons, and dxy + dx²−y² − (dxz + dyz)/2 − dz² is +0.01, with z along the axis of Vzz; Co2's d orbitals hold 7.74 electrons, and dxy + dx²−y² − (dxz + dyz)/2 − dz² is −0.03, with z along the axis of Vzz; Co3's d orbitals hold 7.77 electrons, and dxy + dx²−y² − (dxz + dyz)/2 − dz² is +0.09, with z along the axis of Vzz. These counts move charge from anions to cations, so they compare only between sites with like neighbours, and to about 0.03 electron. A positive imbalance makes Vzz more positive, but uneven p orbitals, which aren't counted, often outweigh it.", "At La, a coarser mesh of k-points may change the gradient by up to a quarter, or by 0.04 × 10²¹ V/m² where it is small.", "Where the asymmetry is near 1, Vzz's sign and axis say little.", "The remaining notes are on the crystal's structure and ground state.", "The crystal's relaxation began in space group Imm2 with 12 atoms in the primitive cell, and ended within 0.03 Å of the higher symmetry of space group Imma."]}, "run_times": {"this_property": ["r²SCAN single point with electric field gradients, 2 runs (12 atoms, spin-polarised): 93 s (576 k-points) and 3.1 min (1,215 k-points) on 16 vCPUs (AMD EPYC).", "r²SCAN single point (12 atoms, 576 k-points, spin-polarised): 1.9 min on 16 vCPUs (AMD EPYC).", "Together these used 1.8 vCPU-hours."]}}